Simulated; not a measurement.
{"formula": "PtTi3N2", "space_group": "P6_3/mmc", "property": "band gap", "method": {"name": "HSE06, without phonons or spin–orbit coupling, but for the values that name the coupling", "program": "dft", "known_error": "In our tests HSE06 closed several narrow gaps, of up to 0.3 eV, and an optical one of 0.75 eV. A zero can also be false where the real crystal has a lower symmetry."}, "notes": ["The calculation keeps the crystal's symmetry, so it could miss a gap that needs orbitals or charges to order, or atoms to pair."], "structure": {"cell": {"a": 2.992, "c": 18.012}, "sites": [["Pt", "2b", 0, 0, 0.25], ["Ti", "2a", 0, 0, 0], ["Ti", "4f", "1/3", "2/3", 0.1314], ["N", "4f", "1/3", "2/3", 0.5696]], "relaxed_in": "r²SCAN", "starting_structure": "a calculated one, made by putting other elements into a structure from the Materials Project or the Crystallography Open Database and relaxing it with the learned potential PET-OMat"}, "values": {"band_gap_eV": 0.0, "band_gap_with_spin_orbit_eV": 0.0}, "ground_state": {"method": "r²SCAN", "program": "dft", "energy_above_hull_meV_per_atom": 52, "band_gap_eV": 0.0, "band_gap_with_spin_orbit_eV": 0.0, "magnetic_order": "none"}, "notes_on_the_results": {"notes": ["When HSE06 is made self-consistent with spin–orbit coupling, there is still no gap."]}, "run_times": {"this_property": ["HSE06 single point with band energies (12 atoms, 162 k-points, bands at 9 k-points): 29 s on 16 vCPUs (AMD EPYC).", "HSE06 single point (12 atoms, 162 k-points): 11 s on 16 vCPUs (AMD EPYC).", "r²SCAN+SOC single point with band energies (12 atoms, 242 k-points, with a search for the band edges over many further k-points): 11 s on 16 vCPUs (Intel Xeon).", "HSE06+SOC single point with band energies (12 atoms, 162 k-points, bands at 3 k-points): 1.8 min on 32 vCPUs (AMD EPYC).", "Together these used 72 vCPU-minutes."]}}